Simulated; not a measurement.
{"formula": "SeS", "space_group": "P1", "property": "piezoelectric response", "method": {"name": "r²SCAN+rVV10, from the Berry phases and stresses of strained cells, the Born charges and the vibrations at Γ, at 0 K, with the response to a field in r²SCAN", "program": "dft", "known_error": "In our tests of r²SCAN on three crystals like wurtzite, d₃₃ was 2 to 20% from the measured one, and a soft crystal's coefficients, or those whose electrons' and atoms' parts largely cancel, can be much further off."}, "notes": ["The coefficients are the independent ones of one domain, in Voigt's notation, with x along a and y in the plane of a and b. e is for a held strain, and d for a free crystal. Both change sign in the inverted crystal.", "The remaining notes are on the crystal's structure and ground state.", "The gap in r²SCAN+rVV10 is typically 20 to 30% too narrow, by our tests."], "structure": {"cell": {"a": 4.273, "b": 4.34, "c": 9.434, "alpha": 89.98, "beta": 90.27, "gamma": 118.15}, "sites": [["Se", "1a", 0, 0, 0], ["Se", "1a", 0.0042, 0.0058, 0.5108], ["Se", "1a", 0.7728, 0.2282, 0.1783], ["S", "1a", 0.5772, 0.8123, 0.8314], ["S", "1a", 0.5829, 0.811, 0.3437], ["S", "1a", 0.7697, 0.1977, 0.6795]], "relaxed_in": "r²SCAN+rVV10", "starting_structure": "a guess, made by putting other elements into another crystal's structure, and relaxing or resizing it with learned potentials"}, "values": {"largest_longitudinal_e_C_per_m2": 0.54, "largest_longitudinal_d_pC_per_N": 76.2, "largest_shear_d_pC_per_N": 142, "size_of_hydrostatic_d_pC_per_N": 13.2, "largest_longitudinal_g_mV_m_per_N": 682, "largest_thickness_coupling_k2_percent": 20.8, "largest_shear_thickness_coupling_k2_percent": 42.2, "largest_clamped_film_e31f_C_per_m2": 0.63, "largest_harvesting_figure_GPa": 5.0, "e_C_per_m2": {"e11": -0.53, "e12": 0.23, "e13": -0.06, "e14": -0.05, "e15": -0.02, "e16": -0.03, "e21": -0.03, "e22": -0.14, "e23": -0.04, "e24": 0.02, "e25": 0.0, "e26": 0.24, "e31": -0.01, "e32": 0.0, "e33": 0.0, "e34": -0.05, "e35": -0.1, "e36": -0.01}, "d_pC_per_N": {"d11": -76.1, "d12": 61.3, "d13": 3.6, "d14": 51.2, "d15": 3.0, "d16": -10.8, "d21": 5.1, "d22": -13.1, "d23": 1.1, "d24": -2.7, "d25": -32.0, "d26": 78.3, "d31": 2.1, "d32": -2.4, "d33": 0.0, "d34": -5.0, "d35": -10.4, "d36": 11.1}}, "ground_state": {"method": "r²SCAN+rVV10", "program": "dft", "energy_above_hull_meV_per_atom": 42, "magnetic_order": "none"}, "notes_on_the_results": {"notes": ["Elastic constants, with the atoms free and no field: C₁₁ = 18.6, C₁₂ = 7.9, C₁₃ = 17.8, C₂₂ = 16.8, C₂₃ = 16.2, C₃₃ = 102, C₄₄ = 14.4, C₅₅ = 17.8 and C₆₆ = 6.0 GPa, among others.", "The longitudinal e is largest in size along (x, y, z) = (1.00, 0.04, 0.05), at −0.54 C/m². Of that, −0.31 comes from the electrons with the atoms held, and −0.23 from the atoms' shifts, to which the vibration at 201 cm⁻¹ (70% S and 30% Se, by kinetic energy) gives −0.12.", "A plate's most nearly longitudinal thickness vibration has a coupling k² of up to 20.8%, with the plate's normal along (x, y, z) = (1.00, 0.05, 0.00). Along it, the static permittivity with the cell held is 6.7, and the stiffness against stretching is 18 GPa. A shear thickness vibration's k² is up to 42.2%, with the normal along (x, y, z) = (−0.80, 0.53, 0.28). Its motion is along (x, y, z) = (0.55, 0.83, 0.07), with an e of 0.34 C/m² in size and a stiffness at zero field of 2.6 GPa. The static permittivity along that normal is 7.0.", "In a film that its substrate holds in the plane, the transverse coefficient e₃₁,f, which is the charge on its faces for a stretch in the plane, is up to 0.63 C/m² in size, with the film's normal along (x, y, z) = (−0.95, 0.26, 0.16). With that normal, e₃₁,f is −0.63 C/m² for a stretch along (x, y, z) = (0.27, 0.51, 0.82), against −0.27 for one across that. Of the −0.63, −0.49 comes from the electrons with the atoms held, and −0.14 from the atoms' shifts, to which the vibration at 201 cm⁻¹ (70% S and 30% Se, by kinetic energy) gives −0.13. The harvesting figure e₃₁,f²/ε is up to 5.0 GPa, with the normal along (x, y, z) = (0.97, 0.23, 0.11), where the film's relative permittivity is 8.9.", "In size, the largest longitudinal d is 76.2 pC/N, along a. The largest voltage coefficient g of a plate with electrodes on its faces, which is d over the free crystal's permittivity, both along its normal, is 682 mV m/N, along (x, y, z) = (1.00, 0.04, 0.00). The largest shear coefficient of any cut is 142 pC/N in size, with the field along (x, y, z) = (−0.84, 0.50, 0.22), and the shear in a plane that contains the field. The hydrostatic coefficient, which is the polarisation that an equal pressure on all sides gives, is 13.2 pC/N in size."]}, "run_times": {"this_property": ["r²SCAN+rVV10 finite-difference Γ-point phonons with their ground state (6 atoms, 120 k-points): 57 s on 16 vCPUs (AMD EPYC).", "r²SCAN DFPT permittivity and Born charges with their ground state (6 atoms, 120 k-points, further k-points of its own for the field's response): 23 s on 16 vCPUs (AMD EPYC).", "r²SCAN+rVV10 single point with Berry-phase polarisation, 13 runs (6 atoms, 256 k-points): 5 to 19 s each on 16 vCPUs, summing to 2.7 min.", "Together these used 65 vCPU-minutes."]}}